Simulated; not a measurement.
{"formula": "SiC", "space_group": "P6_3mc", "property": "quasiparticle band gap", "method": {"name": "G₀W₀ from r²SCAN, without phonons or spin–orbit coupling", "program": "our DFT code", "known_error": "In our tests on 44 semiconductors without heavy atoms, none an oxide, G₀W₀ from r²SCAN missed the measured band gap by 0.15 eV on average, and was more often too wide."}, "notes": ["Our DFT code gives the quasiparticle levels, and our own scripts extrapolate them in plane waves and k-points and interpolate them onto a denser mesh of k-points.", "The remaining notes are on the crystal's structure and ground state.", "A crystal with this formula and space group has been made, but this one began from another, predicted structure, and needn't have the same arrangement of atoms."], "caution": "The crystal's structure or ground state is in some doubt; see the notes after the results.", "structure": {"cell": {"a": 3.078, "c": 10.076}, "sites": [["Si", "2a", 0, 0, 0], ["Si", "2b", "1/3", "2/3", 0.25], ["C", "2a", 0, 0, 0.1874], ["C", "2b", "1/3", "2/3", 0.4381]], "relaxed_in": "r²SCAN", "starting_structure": "a calculated one from the Alexandria database"}, "values": {"band_gap_eV": 3.47, "gap_type": "indirect", "valence_top_at": "Γ", "conduction_bottom_at": "M", "least_direct_gap_eV": 4.7, "least_direct_gap_at": "M", "numerical_error_eV": 0.06, "quasiparticle_weight_at_valence_top": 0.8, "quasiparticle_weight_at_conduction_bottom": 0.83, "gap_between_the_same_states_in_r²SCAN_eV": 2.6, "gap_between_the_same_states_with_bare_exchange_eV": 9.2}, "measured": ["Measured: band gap 3.26 eV (4H, indirect).", "Measured: band gap 3.3 eV (4H, approximate).", "Measured: band gap 3.23 eV (4H, indirect).", "Measured on SiC (3C, F-43m): smallest direct gap 6.0 eV (298 K).", "Measured on SiC (cubic, F-43m): smallest direct gap 6.0 eV (300 K)."], "ground_state": {"method": "r²SCAN", "program": "our DFT code", "energy_above_hull_meV_per_atom": 0, "band_gap_eV": 2.6, "magnetic_order": "none"}, "notes_on_the_results": {"notes": ["On 192 k-points, with the screening and the empty bands cut off at 100 eV, G₀W₀'s gap is an unconverged 3.13 eV. Extrapolating the mesh, from 72 and 192 points, changes that by 0.00 eV. Extrapolating the basis, by runs with harder PAW files and cutoffs of up to 400 eV on a coarser mesh, and by a remainder that is fitted to higher cutoffs in small cells, changes it by +0.33 eV. The numerical error is about ±0.06 eV, mostly from the basis.", "The remaining notes are on the crystal's structure and ground state.", "Another structure of this formula is level with the crystal within the error of its estimate. The estimate rests on a stored DFT result in VASP's r²SCAN, shifted by a fit to the scale of our DFT code's r²SCAN. Only the shift depends on a structure that a learned potential relaxed."]}, "run_times": {"this_property": ["Our DFT code, G₀W₀@r²SCAN quasiparticle energies with their ground state, 5 runs (8 atoms): from 9 s (16 k-points, 204 bands, 100 eV screening cutoff) to 8.7 min (192 k-points, 204 bands, 100 eV screening cutoff) on 4 vCPUs, summing to 14 min.", "Our DFT code, G₀W₀@r²SCAN quasiparticle energies with their ground state (8 atoms, 16 k-points, 1,518 bands, 400 eV screening cutoff): 6.6 min on 16 vCPUs (AMD EPYC).", "Our DFT code, r²SCAN single point with band energies (8 atoms, 192 k-points, bands at 27 k-points): 3 s on 4 vCPUs (AMD EPYC).", "Together these used 2.7 vCPU-hours."]}}